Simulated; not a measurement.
{"material": "HfRh₃ on 4H-SiC(000-1)", "family": "contacts to silicon carbide", "design": {"semiconductor": "4H-SiC", "face": "(000-1)", "contact": "HfRh3"}, "name": "HfRh₃ on 4H-SiC(000-1)", "semiconductor": "4H-SiC", "semiconductor_face": "(000-1)", "contact": "HfRh3", "contact_structure": "relaxed from COD 1537856", "contact_space_group": "Pm-3m", "spin": "none, so any magnetic order is left out", "terminating_element": null, "segregated_element": null, "method": "Periodic cells of alternating semiconductor and contact, each with two interfaces and its own orientation of the contact, which takes the strain. The learned potential PET-MAD chose each cell's endings and arrangement. Our DFT code then relaxed all but the semiconductor's middle in r²SCAN (PAW, 480 eV). A barrier joins r²SCAN's Fermi level to the bulk's HSE06 band edges through the electrostatic potential in that middle, with spin–orbit coupling in the valence edge. It is the named face's, and the interface energy is the mean of that face's and the opposite one's. The interface energy is against the bulk semiconductor and the strained contact, whose strain energy is the learned potential's, at the chemical potentials given, which are in the middle of any range that is left free, and against the pure element for any added atoms. That with no reservoir has each cell at the potentials that favour it least, of those that the two crystals allow. A relaxation has settled once its forces are under 0.12 eV/Å and the next step promises under 0.03 eV, or once they are under 0.35 eV/Å and two steps have gained under 0.03 eV.", "check_against_measurements": {"summary": "This method failed its comparison with measurements on such contacts. Against 8 published barriers of cleanly laid or reacted contacts on bare 6H-SiC, it was 0.39 eV off (root mean square), and 0.18 eV too high on average. Seven more, on oxygen-covered 3C-SiC, were 0.71 eV too low. Over all 15, the difference between two contacts was 0.51 eV off, which is worse than the 0.41 eV of predicting none, and had the right sign in only 12 of 23 pairs that differ by 0.2 eV or more. Most compounds, and interface energies, are unchecked. The calculated gaps are 0.11 to 0.14 eV under the measured ones in Hara's thesis (Kyoto University). So these values are this method's, and aren't known to be a real contact's.", "properties": {}}, "notes": ["on this polar face the barrier is rough, as the potential's slope in the semiconductor's middle is followed in a straight line to the face", "every interface is clean and at 0 K; the search lets the outer 3 to 4 Å of each crystal mix, which for a reactive metal can take up most or all of the contact, as that may be only 11 Å thick", "the search is short and can miss the lowest arrangement, and the barriers have no image lowering or band bending", "the k-mesh is shifted to leave out the zone's centre, so states at a band's very edge aren't sampled; a negative barrier means that the Fermi level lies in the band, and its size is rough", "VASP supplied the band edges' small steps from the k-mesh to the true extrema, and the spin–orbit shift", "the search could add or remove outer atoms, so the element that meets the contact needn't be the one that usually ends this face"], "caution": "Some of these results are doubtful; see the notes after them.", "electron_barrier_eV": 1.46, "hole_barrier_eV": 1.68, "hse06_band_gap_eV": 3.14, "interface_energy_J_per_m2": 0.73, "interface_energy_with_no_reservoir_J_per_m2": 1.31, "values_are": "means over the cells", "cells_without_a_result": 0, "barrier_standard_error_eV": 0.24, "barrier_standard_error_is": "from these cells' scatter", "chemical_potentials_against_the_elements_eV": {"Si": -0.36, "C": -0.36, "Hf": -1.56, "Rh": -0.52}, "cells": [{"contact_face": "(110)", "contact_strains_percent": [4.7, -3.8], "area_angstrom2": 65.5, "formula": "C64Hf16Rh49Si74", "electron_barrier_eV": 1.74, "hole_barrier_eV": 1.39, "interface_energy_J_per_m2": 0.75, "rough_electron_barrier_at_the_opposite_face_eV": 1.13, "k_mesh": [6, 2, 1], "largest_force_eV_per_angstrom": 0.076, "relaxation_settled": true, "thickest_mixed_layer_angstrom": 2.3, "contact_atoms": 65, "contact_atoms_over_3.6_angstrom_from_the_semiconductors": 36, "structure_from_the_learned_potential": {"lattice_angstrom": [[4.614, 2.664, 0.0], [-6.152, 10.655, 0.0], [-3.195, 5.015, 37.373]], "species": ["Rh", "Rh", "Rh", "Rh", "Rh", "Rh", "Hf", "Hf", "Hf", "Rh", "Rh", "Rh", "Si", "Si", "Rh", "Rh", "Rh", "Rh", "Si", "Si", "Si", "Si", "Si", "Si", "Si", "Si", "C", "C", "C", "C", "C", "C", "C", "C", "Si", "Si", "Si", "Si", "Si", "Si", "Si", "Si", "C", "C", "C", "C", "C", "C", "C", "C", "Si", "Si", "Si", "Si", "Si", "Si", "Si", "Si", "C", "C", "C", "C", "C", "C", "C", "C", "Si", "Si", "Si", "Si", "Si", "Si", "Si", "Si", "C", "C", "C", "C", "C", "C", "C", "C", "Si", "Si", "Si", "Si", "Si", "Si", "Si", "Si", "C", "C", "C", "C", "C", "C", "C", "C", "Si", "Si", "Si", "Si", "Si", "Si", "Si", "Si", "C", "C", "C", "C", "C", "C", "C", "C", "Si", "Si", "Si", "Si", "Si", "Si", "Si", "Si", "C", "C", "C", "C", "C", "C", "C", "C", "Si", "Si", "Si", "Si", "Si", "Si", "Si", "Si", "C", "C", "C", "C", "C", "C", "C", "C", "Si", "Si", "Si", "Si", "Si", "Si", "Si", "Hf", "Rh", "Rh", "Rh", "Rh", "Rh", "Rh", "Si", "Rh", "Rh", "Hf", "Hf", "Rh", "Hf", "Rh", "Rh", "Rh", "Rh", "Rh", "Rh", "Hf", "Hf", "Hf", "Rh", "Rh", "Rh", "Rh", "Rh", "Rh", "Rh", "Rh", "Rh", "Hf", "Hf", "Hf", "Rh", "Rh", "Rh", "Rh", "Rh", "Rh", "Rh", "Rh", "Rh", "Hf", "Hf", "Hf", "Rh", "Rh", "Rh"], "cartesian_positions_angstrom": [[-2.238, 12.541, -14.941], [-2.408, 7.732, -14.906], [1.878, 5.503, -14.879], [-0.459, 4.17, -14.834], [-4.542, 11.233, -14.776], [-0.112, 9.043, -14.761], [-0.244, 6.517, -13.58], [-2.335, 10.182, -13.593], [1.701, 3.112, -13.607], [-0.595, 1.685, -13.508], [-4.615, 8.828, -13.189], [-2.549, 5.264, -13.137], [-1.88, 12.846, -12.642], [-2.734, 7.52, -12.627], [1.795, 5.482, -12.16], [-0.368, 3.913, -12.087], [-0.363, 8.913, -12.097], [-4.37, 11.478, -12.047], [-3.013, 5.322, -10.568], [1.553, 2.706, -10.46], [-4.626, 8.05, -10.467], [-1.592, 7.988, -10.339], [-0.003, 5.38, -10.362], [-3.036, 10.645, -10.327], [-1.557, 13.29, -10.326], [-1.497, 2.627, -10.312], [0.03, 8.885, -9.832], [1.556, 6.242, -9.801], [-1.546, 6.224, -9.766], [0.025, 3.562, -9.761], [1.531, 0.903, -9.761], [3.08, 3.534, -9.738], [-3.1, 8.887, -9.732], [-1.524, 11.531, -9.717], [0.002, 8.88, -7.918], [-1.549, 6.216, -7.878], [1.542, 6.226, -7.886], [0.005, 3.562, -7.863], [-3.087, 8.881, -7.851], [3.076, 3.547, -7.849], [-4.606, 11.551, -7.862], [-1.527, 11.537, -7.84], [-0.002, 7.108, -7.282], [-1.538, 4.443, -7.262], [-3.086, 7.1, -7.263], [0.002, 1.782, -7.259], [1.54, 4.45, -7.258], [-1.532, 9.756, -7.259], [-3.073, 12.429, -7.24], [-4.615, 9.778, -7.239], [-3.076, 12.431, -5.342], [0.002, 1.78, -5.349], [-1.533, 9.761, -5.352], [-4.613, 9.772, -5.341], [0.0, 7.108, -5.365], [-3.08, 7.101, -5.356], [1.537, 4.446, -5.351], [-1.539, 4.443, -5.354], [-1.537, 11.54, -4.724], [1.537, 0.891, -4.72], [0.002, 8.877, -4.724], [-3.075, 8.878, -4.727], [1.536, 6.22, -4.729], [-1.537, 6.219, -4.732], [3.076, 3.556, -4.727], [-0.001, 3.555, -4.727], [-1.538, 11.543, -2.832], [1.538, 0.888, -2.832], [0.0, 8.879, -2.832], [-3.076, 8.879, -2.832], [1.538, 6.215, -2.832], [-1.538, 6.215, -2.832], [3.076, 3.552, -2.832], [0.0, 3.552, -2.832], [0.0, 10.655, -2.209], [-3.076, 10.655, -2.209], [-3.076, 5.327, -2.209], [-1.538, 7.991, -2.209], [-1.538, 2.664, -2.209], [0.0, 5.327, -2.209], [0.0, 0.0, -2.209], [1.538, 2.664, -2.209], [0.0, 10.655, -0.315], [-3.076, 10.655, -0.315], [-3.076, 5.327, -0.315], [-1.538, 7.991, -0.315], [-1.538, 2.664, -0.315], [0.0, 5.327, -0.315], [0.0, 0.0, -0.315], [1.538, 2.664, -0.315], [-1.538, 11.543, 0.315], [1.538, 0.888, 0.315], [0.0, 8.879, 0.315], [-3.076, 8.879, 0.315], [1.538, 6.215, 0.315], [-1.538, 6.215, 0.315], [3.076, 3.552, 0.315], [0.0, 3.552, 0.315], [-1.538, 11.543, 2.203], [1.538, 0.888, 2.203], [0.0, 8.879, 2.203], [-3.076, 8.879, 2.203], [1.538, 6.215, 2.203], [-1.538, 6.215, 2.203], [3.076, 3.552, 2.203], [0.0, 3.552, 2.203], [-3.076, 12.431, 2.826], [0.0, 1.776, 2.826], [-1.538, 9.767, 2.826], [-4.614, 9.767, 2.826], [0.0, 7.103, 2.826], [-3.076, 7.103, 2.826], [1.538, 4.44, 2.826], [-1.538, 4.44, 2.826], [-3.074, 12.436, 4.723], [0.002, 1.78, 4.719], [-1.541, 9.759, 4.712], [-4.609, 9.769, 4.728], [-0.001, 7.094, 4.717], [-3.082, 7.107, 4.732], [1.546, 4.436, 4.725], [-1.544, 4.445, 4.716], [-1.538, 11.53, 5.335], [1.541, 0.891, 5.361], [-0.016, 8.865, 5.348], [-3.068, 8.884, 5.389], [1.54, 6.212, 5.349], [-1.544, 6.227, 5.363], [3.094, 3.551, 5.37], [-0.01, 3.56, 5.328], [-1.529, 11.51, 7.205], [-0.044, 3.564, 7.208], [-0.018, 8.852, 7.229], [1.557, 6.193, 7.244], [1.535, 0.91, 7.253], [-1.544, 6.229, 7.257], [-3.066, 8.889, 7.304], [3.096, 3.568, 7.285], [1.514, 2.714, 7.789], [1.53, 7.975, 7.81], [-4.608, 7.966, 7.822], [-0.012, 5.346, 7.834], [-6.111, 10.583, 7.858], [-1.533, 2.668, 7.904], [-3.081, 10.694, 7.909], [-1.541, 7.981, 8.002], [1.327, 3.101, 9.611], [-3.256, 5.625, 9.631], [-4.389, 7.659, 9.664], [-1.309, 12.833, 9.701], [0.131, 5.174, 9.716], [-3.193, 10.908, 9.811], [-1.638, 7.811, 10.014], [-1.593, 2.816, 10.207], [0.98, 1.251, 10.912], [3.115, 2.757, 11.044], [-1.321, 10.876, 11.215], [-3.391, 9.082, 11.231], [-1.622, 5.557, 11.243], [0.673, 6.89, 11.279], [-0.614, 1.59, 12.566], [-3.753, 6.709, 12.736], [-1.867, 3.413, 12.851], [0.604, 4.477, 12.87], [-1.437, 8.082, 12.898], [-5.688, 10.162, 12.982], [-3.428, 11.504, 13.048], [-1.578, 5.656, 14.199], [2.77, 3.382, 14.299], [-1.267, 10.45, 14.236], [-3.571, 9.096, 14.241], [0.694, 6.957, 14.229], [0.567, 2.101, 14.407], [-3.733, 6.706, 15.575], [-5.764, 10.231, 15.689], [-1.72, 3.222, 15.674], [-1.432, 8.047, 15.642], [-3.46, 11.579, 15.682], [0.599, 4.544, 15.58], [0.74, 6.953, 16.995], [-1.287, 10.468, 17.006], [2.791, 3.406, 17.028], [-1.564, 5.621, 17.006], [-3.596, 9.14, 17.011], [0.472, 2.066, 17.059], [-1.436, 8.05, 18.389], [-3.478, 11.603, 18.39], [0.612, 4.511, 18.369], [-3.736, 6.716, 18.377], [-5.787, 10.269, 18.409], [-1.692, 3.175, 18.406], [-1.553, 5.599, 19.79], [-3.619, 9.171, 19.77], [0.49, 2.06, 19.736], [0.75, 6.938, 19.719], [-1.305, 10.499, 19.759], [2.798, 3.395, 19.788], [-3.741, 6.727, 21.12], [-5.798, 10.284, 21.158], [-1.68, 3.163, 21.172], [-1.444, 8.056, 21.108], [-3.478, 11.614, 21.127], [0.63, 4.489, 21.124]]}, "structure_relaxed_in_r2scan": {"lattice_angstrom": [[4.614, 2.664, 0.0], [-6.152, 10.655, 0.0], [-3.209, 5.024, 37.392]], "species": ["Rh", "Rh", "Rh", "Rh", "Rh", "Rh", "Hf", "Hf", "Hf", "Rh", "Rh", "Rh", "Si", "Si", "Rh", "Rh", "Rh", "Rh", "Si", "Si", "Si", "Si", "Si", "Si", "Si", "Si", "C", "C", "C", "C", "C", "C", "C", "C", "Si", "Si", "Si", "Si", "Si", "Si", "Si", "Si", "C", "C", "C", "C", "C", "C", "C", "C", "Si", "Si", "Si", "Si", "Si", "Si", "Si", "Si", "C", "C", "C", "C", "C", "C", "C", "C", "Si", "Si", "Si", "Si", "Si", "Si", "Si", "Si", "C", "C", "C", "C", "C", "C", "C", "C", "Si", "Si", "Si", "Si", "Si", "Si", "Si", "Si", "C", "C", "C", "C", "C", "C", "C", "C", "Si", "Si", "Si", "Si", "Si", "Si", "Si", "Si", "C", "C", "C", "C", "C", "C", "C", "C", "Si", "Si", "Si", "Si", "Si", "Si", "Si", "Si", "C", "C", "C", "C", "C", "C", "C", "C", "Si", "Si", "Si", "Si", "Si", "Si", "Si", "Si", "C", "C", "C", "C", "C", "C", "C", "C", "Si", "Si", "Si", "Si", "Si", "Si", "Si", "Hf", "Rh", "Rh", "Rh", "Rh", "Rh", "Rh", "Si", "Rh", "Rh", "Hf", "Hf", "Rh", "Hf", "Rh", "Rh", "Rh", "Rh", "Rh", "Rh", "Hf", "Hf", "Hf", "Rh", "Rh", "Rh", "Rh", "Rh", "Rh", "Rh", "Rh", "Rh", "Hf", "Hf", "Hf", "Rh", "Rh", "Rh", "Rh", "Rh", "Rh", "Rh", "Rh", "Rh", "Hf", "Hf", "Hf", "Rh", "Rh", "Rh"], "cartesian_positions_angstrom": [[-2.203, 12.556, -14.958], [-2.412, 7.693, -14.902], [1.9, 5.486, -14.893], [-0.434, 4.166, -14.825], [-4.499, 11.221, -14.821], [-0.113, 9.032, -14.785], [-0.225, 6.535, -13.611], [-2.314, 10.174, -13.591], [1.732, 3.08, -13.626], [-0.569, 1.665, -13.56], [-4.614, 8.831, -13.268], [-2.511, 5.226, -13.133], [-1.842, 12.855, -12.642], [-2.764, 7.496, -12.625], [1.802, 5.421, -12.198], [-0.334, 3.866, -12.087], [-0.313, 8.932, -12.088], [-4.335, 11.465, -12.085], [-3.019, 5.324, -10.556], [1.542, 2.698, -10.472], [-4.636, 8.038, -10.445], [-1.584, 7.996, -10.359], [-0.002, 5.379, -10.375], [-3.043, 10.646, -10.344], [-1.567, 13.284, -10.339], [-1.505, 2.636, -10.313], [0.032, 8.886, -9.804], [1.554, 6.244, -9.788], [-1.543, 6.23, -9.768], [0.017, 3.564, -9.754], [1.519, 0.896, -9.763], [3.074, 3.539, -9.742], [-3.1, 8.887, -9.736], [-1.53, 11.531, -9.711], [0.003, 8.882, -7.906], [-1.548, 6.221, -7.882], [1.534, 6.225, -7.879], [-0.004, 3.559, -7.861], [-3.089, 8.882, -7.856], [3.069, 3.545, -7.856], [-4.612, 11.55, -7.869], [-1.531, 11.534, -7.842], [-0.004, 7.108, -7.268], [-1.543, 4.445, -7.256], [-3.084, 7.102, -7.253], [-0.002, 1.781, -7.252], [1.534, 4.447, -7.254], [-1.536, 9.756, -7.248], [-3.078, 12.428, -7.239], [-4.618, 9.778, -7.235], [-3.078, 12.43, -5.345], [-0.0, 1.779, -5.35], [-1.536, 9.761, -5.352], [-4.615, 9.772, -5.344], [-0.002, 7.107, -5.36], [-3.081, 7.101, -5.355], [1.535, 4.444, -5.352], [-1.541, 4.442, -5.354], [-1.538, 11.54, -4.723], [1.535, 0.891, -4.718], [-0.0, 8.877, -4.722], [-3.077, 8.878, -4.723], [1.536, 6.219, -4.727], [-1.539, 6.217, -4.729], [3.074, 3.554, -4.725], [-0.002, 3.555, -4.726], [-1.538, 11.543, -2.832], [1.538, 0.888, -2.832], [0.0, 8.879, -2.832], [-3.076, 8.879, -2.832], [1.538, 6.215, -2.832], [-1.538, 6.215, -2.832], [3.076, 3.552, -2.832], [0.0, 3.552, -2.832], [0.0, 10.655, -2.209], [-3.076, 10.655, -2.209], [-3.076, 5.327, -2.209], [-1.538, 7.991, -2.209], [-1.538, 2.664, -2.209], [0.0, 5.327, -2.209], [0.0, 0.0, -2.209], [1.538, 2.664, -2.209], [0.0, 10.655, -0.315], [-3.076, 10.655, -0.315], [-3.076, 5.327, -0.315], [-1.538, 7.991, -0.315], [-1.538, 2.664, -0.315], [0.0, 5.327, -0.315], [0.0, 0.0, -0.315], [1.538, 2.664, -0.315], [-1.538, 11.543, 0.315], [1.538, 0.888, 0.315], [0.0, 8.879, 0.315], [-3.076, 8.879, 0.315], [1.538, 6.215, 0.315], [-1.538, 6.215, 0.315], [3.076, 3.552, 0.315], [0.0, 3.552, 0.315], [-1.538, 11.543, 2.203], [1.538, 0.888, 2.203], [0.0, 8.879, 2.203], [-3.076, 8.879, 2.203], [1.538, 6.215, 2.203], [-1.538, 6.215, 2.203], [3.076, 3.552, 2.203], [0.0, 3.552, 2.203], [-3.076, 12.431, 2.826], [0.0, 1.776, 2.826], [-1.538, 9.767, 2.826], [-4.614, 9.767, 2.826], [0.0, 7.103, 2.826], [-3.076, 7.103, 2.826], [1.538, 4.44, 2.826], [-1.538, 4.44, 2.826], [-3.073, 12.436, 4.725], [0.002, 1.781, 4.72], [-1.543, 9.759, 4.714], [-4.61, 9.769, 4.731], [-0.0, 7.095, 4.718], [-3.081, 7.106, 4.735], [1.547, 4.438, 4.725], [-1.543, 4.445, 4.718], [-1.538, 11.528, 5.334], [1.541, 0.893, 5.356], [-0.018, 8.866, 5.343], [-3.068, 8.884, 5.385], [1.54, 6.213, 5.345], [-1.542, 6.228, 5.359], [3.096, 3.552, 5.365], [-0.008, 3.563, 5.324], [-1.53, 11.513, 7.208], [-0.036, 3.569, 7.206], [-0.015, 8.854, 7.225], [1.558, 6.197, 7.242], [1.537, 0.91, 7.249], [-1.538, 6.232, 7.256], [-3.068, 8.89, 7.3], [3.095, 3.571, 7.28], [1.517, 2.711, 7.784], [1.533, 7.984, 7.802], [-4.606, 7.964, 7.817], [-0.007, 5.35, 7.833], [-6.111, 10.588, 7.85], [-1.528, 2.677, 7.904], [-3.081, 10.696, 7.911], [-1.544, 7.986, 7.997], [1.348, 3.098, 9.604], [-3.222, 5.595, 9.629], [-4.409, 7.679, 9.66], [-1.301, 12.865, 9.69], [0.134, 5.181, 9.719], [-3.191, 10.876, 9.814], [-1.678, 7.818, 10.006], [-1.582, 2.828, 10.2], [0.972, 1.274, 10.94], [3.127, 2.724, 11.051], [-1.338, 10.845, 11.232], [-3.41, 9.062, 11.238], [-1.609, 5.567, 11.25], [0.669, 6.902, 11.287], [-0.649, 1.571, 12.545], [-3.744, 6.71, 12.77], [-1.863, 3.4, 12.875], [0.597, 4.482, 12.921], [-1.423, 8.09, 12.905], [-5.681, 10.145, 12.982], [-3.425, 11.502, 13.049], [-1.573, 5.657, 14.182], [2.775, 3.381, 14.305], [-1.277, 10.454, 14.236], [-3.574, 9.101, 14.226], [0.702, 6.964, 14.238], [0.55, 2.075, 14.385], [-3.738, 6.708, 15.57], [-5.765, 10.227, 15.681], [-1.713, 3.22, 15.678], [-1.436, 8.044, 15.643], [-3.468, 11.582, 15.674], [0.61, 4.529, 15.594], [0.74, 6.954, 17.005], [-1.292, 10.474, 17.016], [2.788, 3.403, 17.04], [-1.561, 5.621, 17.009], [-3.604, 9.135, 17.018], [0.469, 2.061, 17.053], [-1.438, 8.052, 18.398], [-3.482, 11.603, 18.39], [0.62, 4.497, 18.384], [-3.736, 6.714, 18.368], [-5.791, 10.262, 18.409], [-1.691, 3.174, 18.405], [-1.554, 5.597, 19.785], [-3.619, 9.167, 19.773], [0.491, 2.055, 19.74], [0.749, 6.932, 19.716], [-1.309, 10.503, 19.756], [2.804, 3.392, 19.8], [-3.736, 6.732, 21.113], [-5.793, 10.261, 21.165], [-1.68, 3.163, 21.158], [-1.433, 8.054, 21.117], [-3.494, 11.614, 21.136], [0.632, 4.484, 21.153]]}}, {"contact_face": "(100)", "contact_strains_percent": [-0.0, -3.8], "area_angstrom2": 73.7, "formula": "C72Hf15Rh54Si82", "electron_barrier_eV": 0.98, "hole_barrier_eV": 2.15, "interface_energy_J_per_m2": 0.91, "rough_electron_barrier_at_the_opposite_face_eV": 1.27, "k_mesh": [6, 2, 1], "largest_force_eV_per_angstrom": 0.081, "relaxation_settled": true, "thickest_mixed_layer_angstrom": 0.6, "contact_atoms": 69, "contact_atoms_over_3.6_angstrom_from_the_semiconductors": 40, "structure_from_the_learned_potential": {"lattice_angstrom": [[4.614, 2.664, 0.0], [-9.227, 10.655, 0.0], [-0.217, -0.265, 35.687]], "species": ["Hf", "Rh", "Hf", "Rh", "Rh", "Rh", "Hf", "Hf", "Hf", "Rh", "Si", "Rh", "Rh", "Rh", "Rh", "Rh", "Rh", "Rh", "Rh", "Rh", "Si", "Si", "Si", "Si", "Si", "Si", "Si", "Si", "Si", "C", "C", "C", "C", "C", "C", "C", "C", "C", "Si", "Si", "Si", "Si", "Si", "Si", "Si", "Si", "Si", "C", "C", "C", "C", "C", "C", "C", "C", "C", "Si", "Si", "Si", "Si", "Si", "Si", "Si", "Si", "Si", "C", "C", "C", "C", "C", "C", "C", "C", "C", "Si", "Si", "Si", "Si", "Si", "Si", "Si", "Si", "Si", "C", "C", "C", "C", "C", "C", "C", "C", "C", "Si", "Si", "Si", "Si", "Si", "Si", "Si", "Si", "Si", "C", "C", "C", "C", "C", "C", "C", "C", "C", "Si", "Si", "Si", "Si", "Si", "Si", "Si", "Si", "Si", "C", "C", "C", "C", "C", "C", "C", "C", "C", "Si", "Si", "Si", "Si", "Si", "Si", "Si", "Si", "Si", "C", "C", "C", "C", "C", "C", "C", "C", "C", "Si", "Si", "Si", "Si", "Si", "Si", "Si", "Si", "Si", "C", "C", "C", "C", "C", "C", "C", "C", "C", "Si", "Si", "Si", "Si", "Si", "Si", "Si", "Si", "Si", "Rh", "Rh", "Rh", "Rh", "Rh", "Rh", "Rh", "Rh", "Rh", "Rh", "Rh", "Rh", "Rh", "Rh", "Rh", "Hf", "Hf", "Hf", "Hf", "Hf", "Rh", "Rh", "Rh", "Rh", "Rh", "Rh", "Rh", "Rh", "Rh", "Rh", "Hf", "Hf", "Hf", "Hf", "Hf", "Rh", "Rh", "Rh", "Rh", "Rh", "Rh", "Rh", "Rh", "Rh", "Rh", "Rh", "Rh", "Rh", "Rh", "Rh"], "cartesian_positions_angstrom": [[-3.335, 6.678, -14.546], [-1.151, 8.066, -14.479], [-2.648, 10.444, -14.473], [1.59, 3.224, -14.424], [-8.557, 10.17, -14.437], [-2.034, 4.284, -14.41], [0.206, 5.607, -14.436], [-6.231, 11.419, -14.427], [-0.663, 1.883, -14.406], [-4.858, 8.973, -14.394], [-5.298, 6.8, -12.652], [-3.852, 4.934, -12.556], [2.126, 5.129, -12.528], [3.37, 2.674, -12.487], [-4.338, 11.122, -12.372], [-2.986, 8.623, -12.234], [-1.472, 6.143, -12.171], [0.041, 3.526, -12.147], [1.401, 0.761, -12.133], [-6.095, 8.904, -12.043], [1.581, 2.69, -10.463], [0.057, 5.344, -10.463], [-1.484, 7.97, -10.424], [-6.138, 10.705, -10.405], [-1.546, 2.654, -10.393], [-4.643, 13.295, -10.386], [-3.078, 5.309, -10.394], [-3.098, 10.657, -10.386], [-4.613, 8.001, -10.329], [0.012, 3.561, -9.804], [-3.052, 8.878, -9.786], [1.535, 0.912, -9.787], [-1.518, 6.206, -9.789], [-4.616, 11.547, -9.725], [3.082, 3.56, -9.737], [-6.166, 8.904, -9.745], [-4.605, 6.228, -9.742], [-3.065, 3.553, -9.735], [0.003, 3.556, -7.898], [1.532, 0.9, -7.886], [-1.528, 6.21, -7.886], [3.072, 3.554, -7.86], [1.538, 6.214, -7.859], [-3.064, 8.876, -7.866], [-4.615, 11.544, -7.845], [-4.613, 6.219, -7.855], [-6.158, 8.892, -7.859], [-0.001, 1.785, -7.263], [-1.532, 4.44, -7.264], [-3.066, 7.102, -7.26], [-4.608, 9.762, -7.252], [-7.692, 9.781, -7.252], [-6.158, 12.43, -7.249], [-6.154, 7.114, -7.25], [-0.004, 7.106, -7.251], [1.531, 4.438, -7.25], [0.0, 1.782, -5.358], [-7.69, 9.775, -5.35], [-6.155, 12.432, -5.351], [-6.152, 7.108, -5.348], [-4.61, 9.766, -5.349], [-0.001, 7.104, -5.352], [-3.07, 7.103, -5.354], [1.535, 4.44, -5.353], [-1.534, 4.44, -5.359], [1.536, 0.892, -4.721], [-6.152, 8.883, -4.723], [-4.613, 11.544, -4.726], [-4.612, 6.219, -4.726], [-3.074, 8.878, -4.723], [-3.075, 3.554, -4.726], [-1.536, 6.215, -4.723], [3.076, 3.554, -4.726], [-0.001, 3.553, -4.722], [1.538, 0.888, -2.832], [-6.152, 8.879, -2.832], [-4.614, 11.543, -2.832], [-4.614, 6.215, -2.832], [-3.076, 8.879, -2.832], [-3.076, 3.552, -2.832], [-1.538, 6.215, -2.832], [3.076, 3.552, -2.832], [0.0, 3.552, -2.832], [-6.152, 10.655, -2.209], [-4.614, 7.991, -2.209], [-3.076, 10.655, -2.209], [-3.076, 5.327, -2.209], [-1.538, 7.991, -2.209], [-1.538, 2.664, -2.209], [0.0, 5.327, -2.209], [0.0, 0.0, -2.209], [1.538, 2.664, -2.209], [-6.152, 10.655, -0.315], [-4.614, 7.991, -0.315], [-3.076, 10.655, -0.315], [-3.076, 5.327, -0.315], [-1.538, 7.991, -0.315], [-1.538, 2.664, -0.315], [0.0, 5.327, -0.315], [0.0, 0.0, -0.315], [1.538, 2.664, -0.315], [1.538, 0.888, 0.315], [-6.152, 8.879, 0.315], [-4.614, 11.543, 0.315], [-4.614, 6.215, 0.315], [-3.076, 8.879, 0.315], [-3.076, 3.552, 0.315], [-1.538, 6.215, 0.315], [3.076, 3.552, 0.315], [0.0, 3.552, 0.315], [1.538, 0.888, 2.203], [-6.152, 8.879, 2.203], [-4.614, 11.543, 2.203], [-4.614, 6.215, 2.203], [-3.076, 8.879, 2.203], [-3.076, 3.552, 2.203], [-1.538, 6.215, 2.203], [3.076, 3.552, 2.203], [0.0, 3.552, 2.203], [0.0, 1.776, 2.826], [-7.69, 9.767, 2.826], [-6.152, 12.431, 2.826], [-6.152, 7.103, 2.826], [-4.614, 9.767, 2.826], [0.0, 7.103, 2.826], [-3.076, 7.103, 2.826], [1.538, 4.44, 2.826], [-1.538, 4.44, 2.826], [-0.005, 1.784, 4.71], [-7.698, 9.775, 4.702], [-6.148, 12.422, 4.708], [-6.158, 7.11, 4.708], [-4.61, 9.755, 4.702], [0.009, 7.104, 4.74], [-3.071, 7.094, 4.71], [1.543, 4.446, 4.74], [-1.541, 4.438, 4.727], [1.527, 0.902, 5.337], [-6.166, 8.897, 5.331], [-4.605, 11.521, 5.332], [-4.623, 6.234, 5.356], [-3.069, 8.861, 5.338], [-3.064, 3.558, 5.432], [-1.534, 6.208, 5.358], [3.088, 3.534, 5.356], [-0.005, 3.557, 5.358], [-6.188, 8.928, 7.201], [-4.588, 11.484, 7.202], [1.513, 0.916, 7.211], [-3.062, 8.841, 7.212], [-1.539, 6.207, 7.239], [-0.006, 3.551, 7.239], [-4.651, 6.268, 7.238], [3.106, 3.49, 7.239], [-3.06, 3.558, 7.374], [-6.187, 10.731, 7.838], [-3.025, 10.583, 7.839], [-4.664, 8.098, 7.85], [-4.544, 13.218, 7.849], [-1.512, 7.952, 7.875], [1.52, 2.702, 7.874], [-3.118, 5.423, 7.914], [-1.474, 2.576, 7.914], [-0.012, 5.317, 7.914], [-4.927, 8.593, 9.686], [-4.246, 12.739, 9.686], [-6.386, 11.117, 9.692], [-2.79, 10.216, 9.693], [-3.414, 5.982, 9.735], [-1.138, 2.035, 9.737], [1.39, 2.963, 9.755], [-1.35, 7.711, 9.756], [-0.009, 5.321, 9.807], [-4.592, 10.66, 11.049], [-6.903, 9.336, 11.05], [3.216, 2.451, 11.076], [-5.494, 6.885, 11.078], [0.909, 1.129, 11.081], [-3.178, 8.21, 11.084], [0.499, 7.134, 11.24], [1.814, 4.852, 11.242], [-0.474, 3.53, 11.27], [-1.79, 5.813, 11.271], [-5.069, 8.823, 13.191], [-4.122, 12.51, 13.192], [1.395, 2.952, 13.26], [-1.357, 7.722, 13.262], [-2.291, 4.002, 13.285], [-6.458, 11.225, 13.27], [-2.737, 10.108, 13.271], [-3.687, 6.423, 13.32], [-0.895, 1.583, 13.321], [0.017, 5.336, 13.444], [0.945, 1.065, 15.252], [-4.6, 10.666, 15.23], [-1.837, 5.877, 15.296], [1.879, 4.791, 15.294], [-5.524, 6.946, 15.245], [-0.438, 3.452, 15.295], [3.252, 2.396, 15.25], [-3.216, 8.277, 15.249], [0.478, 7.216, 15.294], [-6.907, 9.334, 15.231], [-0.897, 1.596, 17.282], [-6.452, 11.196, 17.251], [-3.683, 6.421, 17.268], [0.031, 5.33, 17.266], [-2.761, 10.145, 17.24], [1.417, 2.927, 17.275], [-4.137, 12.52, 17.256], [-1.363, 7.749, 17.263], [-2.283, 3.996, 17.271], [-5.072, 8.814, 17.239], [0.947, 1.076, 19.268], [-4.628, 10.66, 19.256], [-1.801, 5.864, 19.223], [1.867, 4.802, 19.284], [-5.528, 6.952, 19.246], [-0.441, 3.47, 19.257], [3.247, 2.405, 19.274], [-3.224, 8.299, 19.224], [0.494, 7.202, 19.262], [-6.921, 9.328, 19.262]]}, "structure_relaxed_in_r2scan": {"lattice_angstrom": [[4.614, 2.664, 0.0], [-9.227, 10.655, 0.0], [-0.254, -0.264, 35.729]], "species": ["Hf", "Rh", "Hf", "Rh", "Rh", "Rh", "Hf", "Hf", "Hf", "Rh", "Si", "Rh", "Rh", "Rh", "Rh", "Rh", "Rh", "Rh", "Rh", "Rh", "Si", "Si", "Si", "Si", "Si", "Si", "Si", "Si", "Si", "C", "C", "C", "C", "C", "C", "C", "C", "C", "Si", "Si", "Si", "Si", "Si", "Si", "Si", "Si", "Si", "C", "C", "C", "C", "C", "C", "C", "C", "C", "Si", "Si", "Si", "Si", "Si", "Si", "Si", "Si", "Si", "C", "C", "C", "C", "C", "C", "C", "C", "C", "Si", "Si", "Si", "Si", "Si", "Si", "Si", "Si", "Si", "C", "C", "C", "C", "C", "C", "C", "C", "C", "Si", "Si", "Si", "Si", "Si", "Si", "Si", "Si", "Si", "C", "C", "C", "C", "C", "C", "C", "C", "C", "Si", "Si", "Si", "Si", "Si", "Si", "Si", "Si", "Si", "C", "C", "C", "C", "C", "C", "C", "C", "C", "Si", "Si", "Si", "Si", "Si", "Si", "Si", "Si", "Si", "C", "C", "C", "C", "C", "C", "C", "C", "C", "Si", "Si", "Si", "Si", "Si", "Si", "Si", "Si", "Si", "C", "C", "C", "C", "C", "C", "C", "C", "C", "Si", "Si", "Si", "Si", "Si", "Si", "Si", "Si", "Si", "Rh", "Rh", "Rh", "Rh", "Rh", "Rh", "Rh", "Rh", "Rh", "Rh", "Rh", "Rh", "Rh", "Rh", "Rh", "Hf", "Hf", "Hf", "Hf", "Hf", "Rh", "Rh", "Rh", "Rh", "Rh", "Rh", "Rh", "Rh", "Rh", "Rh", "Hf", "Hf", "Hf", "Hf", "Hf", "Rh", "Rh", "Rh", "Rh", "Rh", "Rh", "Rh", "Rh", "Rh", "Rh", "Rh", "Rh", "Rh", "Rh", "Rh"], "cartesian_positions_angstrom": [[-3.329, 6.687, -14.551], [-1.11, 8.034, -14.51], [-2.572, 10.45, -14.517], [1.636, 3.227, -14.438], [-8.519, 10.153, -14.445], [-2.008, 4.285, -14.416], [0.246, 5.592, -14.44], [-6.196, 11.421, -14.455], [-0.609, 1.863, -14.428], [-4.828, 9.051, -14.417], [-5.377, 6.7, -12.634], [-3.829, 4.922, -12.589], [2.212, 5.122, -12.569], [3.402, 2.625, -12.504], [-4.222, 11.063, -12.412], [-3.032, 8.47, -12.385], [-1.439, 6.106, -12.215], [0.113, 3.52, -12.178], [1.418, 0.763, -12.173], [-6.027, 8.882, -12.049], [1.576, 2.682, -10.466], [0.032, 5.334, -10.462], [-1.531, 7.985, -10.431], [-6.141, 10.7, -10.407], [-1.553, 2.66, -10.393], [-4.638, 13.302, -10.397], [-3.093, 5.308, -10.406], [-3.09, 10.653, -10.369], [-4.587, 8.007, -10.343], [-0.0, 3.555, -9.795], [-3.055, 8.896, -9.73], [1.536, 0.906, -9.776], [-1.542, 6.212, -9.79], [-4.621, 11.556, -9.723], [3.08, 3.565, -9.74], [-6.158, 8.897, -9.742], [-4.62, 6.229, -9.744], [-3.085, 3.551, -9.74], [-0.001, 3.552, -7.9], [1.531, 0.896, -7.886], [-1.536, 6.212, -7.891], [3.071, 3.551, -7.865], [1.53, 6.211, -7.867], [-3.067, 8.88, -7.845], [-4.618, 11.543, -7.848], [-4.62, 6.22, -7.861], [-6.156, 8.889, -7.861], [-0.002, 1.781, -7.257], [-1.538, 4.439, -7.264], [-3.071, 7.1, -7.249], [-4.614, 9.765, -7.238], [-7.692, 9.776, -7.248], [-6.16, 12.429, -7.244], [-6.152, 7.114, -7.234], [-0.008, 7.104, -7.248], [1.529, 4.435, -7.248], [-0.002, 1.78, -5.357], [-7.691, 9.773, -5.35], [-6.157, 12.431, -5.35], [-6.152, 7.108, -5.344], [-4.615, 9.767, -5.345], [-0.004, 7.102, -5.353], [-3.073, 7.1, -5.352], [1.532, 4.438, -5.355], [-1.537, 4.439, -5.362], [1.534, 0.89, -4.719], [-6.154, 8.883, -4.716], [-4.615, 11.545, -4.721], [-4.614, 6.216, -4.72], [-3.076, 8.878, -4.719], [-3.076, 3.553, -4.725], [-1.539, 6.213, -4.72], [3.074, 3.553, -4.723], [-0.003, 3.552, -4.72], [1.538, 0.888, -2.832], [-6.152, 8.879, -2.832], [-4.614, 11.543, -2.832], [-4.614, 6.215, -2.832], [-3.076, 8.879, -2.832], [-3.076, 3.552, -2.832], [-1.538, 6.215, -2.832], [3.076, 3.552, -2.832], [0.0, 3.552, -2.832], [-6.152, 10.655, -2.209], [-4.614, 7.991, -2.209], [-3.076, 10.655, -2.209], [-3.076, 5.327, -2.209], [-1.538, 7.991, -2.209], [-1.538, 2.664, -2.209], [0.0, 5.327, -2.209], [0.0, 0.0, -2.209], [1.538, 2.664, -2.209], [-6.152, 10.655, -0.315], [-4.614, 7.991, -0.315], [-3.076, 10.655, -0.315], [-3.076, 5.327, -0.315], [-1.538, 7.991, -0.315], [-1.538, 2.664, -0.315], [0.0, 5.327, -0.315], [0.0, 0.0, -0.315], [1.538, 2.664, -0.315], [1.538, 0.888, 0.315], [-6.152, 8.879, 0.315], [-4.614, 11.543, 0.315], [-4.614, 6.215, 0.315], [-3.076, 8.879, 0.315], [-3.076, 3.552, 0.315], [-1.538, 6.215, 0.315], [3.076, 3.552, 0.315], [0.0, 3.552, 0.315], [1.538, 0.888, 2.203], [-6.152, 8.879, 2.203], [-4.614, 11.543, 2.203], [-4.614, 6.215, 2.203], [-3.076, 8.879, 2.203], [-3.076, 3.552, 2.203], [-1.538, 6.215, 2.203], [3.076, 3.552, 2.203], [0.0, 3.552, 2.203], [0.0, 1.776, 2.826], [-7.69, 9.767, 2.826], [-6.152, 12.431, 2.826], [-6.152, 7.103, 2.826], [-4.614, 9.767, 2.826], [0.0, 7.103, 2.826], [-3.076, 7.103, 2.826], [1.538, 4.44, 2.826], [-1.538, 4.44, 2.826], [-0.004, 1.782, 4.714], [-7.698, 9.774, 4.707], [-6.148, 12.42, 4.713], [-6.159, 7.11, 4.713], [-4.612, 9.756, 4.707], [0.005, 7.105, 4.739], [-3.072, 7.097, 4.714], [1.542, 4.443, 4.739], [-1.539, 4.439, 4.727], [1.527, 0.901, 5.336], [-6.167, 8.897, 5.333], [-4.605, 11.52, 5.333], [-4.624, 6.235, 5.354], [-3.07, 8.863, 5.337], [-3.066, 3.557, 5.411], [-1.535, 6.21, 5.353], [3.088, 3.532, 5.353], [-0.003, 3.557, 5.353], [-6.186, 8.926, 7.21], [-4.589, 11.488, 7.21], [1.519, 0.912, 7.215], [-3.064, 8.85, 7.216], [-1.533, 6.212, 7.237], [-0.001, 3.556, 7.238], [-4.652, 6.268, 7.239], [3.103, 3.492, 7.239], [-3.071, 3.554, 7.345], [-6.185, 10.731, 7.844], [-3.027, 10.587, 7.845], [-4.661, 8.096, 7.852], [-4.545, 13.224, 7.851], [-1.516, 7.959, 7.872], [1.521, 2.698, 7.871], [-3.11, 5.408, 7.883], [-1.486, 2.591, 7.884], [-0.016, 5.317, 7.912], [-4.901, 8.556, 9.707], [-4.265, 12.787, 9.706], [-6.368, 11.095, 9.709], [-2.803, 10.246, 9.711], [-3.348, 5.862, 9.708], [-1.21, 2.155, 9.709], [1.414, 2.921, 9.772], [-1.376, 7.757, 9.773], [-0.008, 5.323, 9.817], [-4.587, 10.672, 11.081], [-6.893, 9.338, 11.076], [3.227, 2.448, 11.122], [-5.492, 6.898, 11.126], [0.93, 1.12, 11.135], [-3.178, 8.239, 11.136], [0.478, 7.152, 11.264], [1.819, 4.83, 11.264], [-0.442, 3.518, 11.284], [-1.788, 5.85, 11.287], [-5.066, 8.833, 13.207], [-4.117, 12.506, 13.207], [1.399, 2.952, 13.282], [-1.356, 7.725, 13.287], [-2.286, 4.007, 13.286], [-6.454, 11.225, 13.297], [-2.729, 10.11, 13.297], [-3.682, 6.42, 13.337], [-0.895, 1.592, 13.333], [0.022, 5.339, 13.45], [0.943, 1.066, 15.279], [-4.595, 10.668, 15.255], [-1.836, 5.876, 15.312], [1.88, 4.794, 15.31], [-5.517, 6.946, 15.278], [-0.439, 3.454, 15.31], [3.254, 2.401, 15.279], [-3.218, 8.276, 15.278], [0.484, 7.214, 15.315], [-6.904, 9.336, 15.256], [-0.901, 1.598, 17.291], [-6.451, 11.204, 17.254], [-3.68, 6.415, 17.284], [0.032, 5.329, 17.269], [-2.756, 10.14, 17.25], [1.41, 2.928, 17.305], [-4.137, 12.519, 17.281], [-1.365, 7.742, 17.297], [-2.287, 3.997, 17.299], [-5.072, 8.819, 17.268], [0.952, 1.075, 19.286], [-4.632, 10.665, 19.278], [-1.798, 5.861, 19.256], [1.869, 4.804, 19.31], [-5.52, 6.96, 19.278], [-0.441, 3.476, 19.283], [3.248, 2.41, 19.302], [-3.218, 8.298, 19.256], [0.496, 7.196, 19.288], [-6.923, 9.338, 19.264]]}}, {"contact_face": "(111)", "contact_strains_percent": [-3.8, -3.8], "area_angstrom2": 24.6, "formula": "C24Hf6Rh18Si27", "electron_barrier_eV": 1.64, "hole_barrier_eV": 1.49, "interface_energy_J_per_m2": 0.53, "rough_electron_barrier_at_the_opposite_face_eV": 1.64, "k_mesh": [6, 6, 1], "largest_force_eV_per_angstrom": 0.038, "relaxation_settled": true, "thickest_mixed_layer_angstrom": 2.0, "contact_atoms": 24, "contact_atoms_over_3.6_angstrom_from_the_semiconductors": 12, "structure_from_the_learned_potential": {"lattice_angstrom": [[4.614, 2.664, 0.0], [-4.614, 2.664, 0.0], [-2.246, 0.452, 36.342]], "species": ["Rh", "Rh", "Hf", "Rh", "Si", "Hf", "Rh", "Rh", "Rh", "Si", "Si", "Si", "C", "C", "C", "Si", "Si", "Si", "C", "C", "C", "Si", "Si", "Si", "C", "C", "C", "Si", "Si", "Si", "C", "C", "C", "Si", "Si", "Si", "C", "C", "C", "Si", "Si", "Si", "C", "C", "C", "Si", "Si", "Si", "C", "C", "C", "Si", "Si", "Si", "C", "C", "C", "Si", "Si", "Hf", "Rh", "Rh", "Rh", "Rh", "Rh", "Rh", "Hf", "Hf", "Rh", "Rh", "Rh", "Hf", "Rh", "Rh", "Rh"], "cartesian_positions_angstrom": [[0.762, 4.879, -15.915], [-1.638, 3.514, -15.87], [0.691, 2.222, -15.611], [3.01, 3.545, -15.655], [-0.613, 4.607, -14.117], [-2.416, 2.367, -13.48], [2.064, 2.432, -12.859], [-0.074, 0.98, -12.63], [-0.269, 3.593, -12.095], [1.571, 2.63, -10.49], [-0.014, 0.056, -10.417], [-1.538, 2.657, -10.332], [0.03, 3.556, -9.772], [3.06, 3.551, -9.748], [-3.074, 3.549, -9.754], [0.007, 3.556, -7.885], [3.069, 3.552, -7.865], [-3.076, 3.555, -7.868], [-0.002, 1.782, -7.255], [-1.534, 4.438, -7.254], [-3.078, 1.78, -7.247], [-0.0, 1.78, -5.356], [1.536, 4.441, -5.352], [-1.536, 4.44, -5.355], [1.537, 0.89, -4.723], [-1.538, 0.889, -4.723], [-0.0, 3.553, -4.719], [1.538, 0.888, -2.832], [-1.538, 0.888, -2.832], [0.0, 3.552, -2.832], [-1.538, 2.664, -2.209], [0.0, 0.0, -2.209], [1.538, 2.664, -2.209], [-1.538, 2.664, -0.315], [0.0, 0.0, -0.315], [1.538, 2.664, -0.315], [1.538, 0.888, 0.315], [-1.538, 0.888, 0.315], [0.0, 3.552, 0.315], [1.538, 0.888, 2.203], [-1.538, 0.888, 2.203], [0.0, 3.552, 2.203], [0.0, 1.776, 2.826], [1.538, 4.44, 2.826], [-1.538, 4.44, 2.826], [-0.003, 1.773, 4.719], [1.538, 4.442, 4.719], [-1.535, 4.437, 4.719], [1.538, 0.896, 5.355], [-1.547, 0.882, 5.355], [0.008, 3.545, 5.355], [0.044, 3.52, 7.245], [3.028, 3.525, 7.244], [1.54, 0.938, 7.245], [-0.0, -0.003, 7.801], [-1.538, 2.661, 7.813], [1.538, 2.661, 7.993], [-0.001, -0.0, 9.617], [-1.536, 2.662, 9.64], [1.539, 2.66, 10.5], [-3.094, 2.659, 11.301], [-0.756, 1.316, 11.305], [-0.762, 4.012, 11.303], [0.786, 1.353, 13.565], [0.786, 3.965, 13.56], [3.048, 2.659, 13.565], [-1.54, 2.662, 13.716], [0.002, -0.006, 15.851], [0.01, 2.66, 15.924], [-2.31, 1.322, 15.929], [-2.306, 3.992, 15.956], [1.529, 2.675, 18.2], [-3.07, 2.658, 18.269], [-0.769, 3.981, 18.243], [-0.776, 1.343, 18.185]]}, "structure_relaxed_in_r2scan": {"lattice_angstrom": [[4.614, 2.664, 0.0], [-4.614, 2.664, 0.0], [-2.234, 0.46, 36.365]], "species": ["Rh", "Rh", "Hf", "Rh", "Si", "Hf", "Rh", "Rh", "Rh", "Si", "Si", "Si", "C", "C", "C", "Si", "Si", "Si", "C", "C", "C", "Si", "Si", "Si", "C", "C", "C", "Si", "Si", "Si", "C", "C", "C", "Si", "Si", "Si", "C", "C", "C", "Si", "Si", "Si", "C", "C", "C", "Si", "Si", "Si", "C", "C", "C", "Si", "Si", "Si", "C", "C", "C", "Si", "Si", "Hf", "Rh", "Rh", "Rh", "Rh", "Rh", "Rh", "Hf", "Hf", "Rh", "Rh", "Rh", "Hf", "Rh", "Rh", "Rh"], "cartesian_positions_angstrom": [[0.747, 4.874, -15.939], [-1.634, 3.531, -15.902], [0.686, 2.22, -15.606], [3.008, 3.542, -15.708], [-0.624, 4.628, -14.125], [-2.404, 2.358, -13.534], [2.061, 2.446, -12.853], [-0.056, 0.971, -12.613], [-0.292, 3.585, -12.127], [1.57, 2.631, -10.48], [-0.014, 0.038, -10.408], [-1.53, 2.659, -10.33], [0.038, 3.554, -9.763], [3.061, 3.551, -9.747], [-3.069, 3.544, -9.755], [0.01, 3.556, -7.876], [3.068, 3.551, -7.862], [-3.076, 3.552, -7.866], [-0.001, 1.779, -7.251], [-1.534, 4.437, -7.249], [-3.076, 1.78, -7.238], [-0.0, 1.779, -5.353], [1.537, 4.441, -5.349], [-1.536, 4.439, -5.352], [1.537, 0.89, -4.721], [-1.538, 0.889, -4.721], [0.0, 3.553, -4.718], [1.538, 0.888, -2.832], [-1.538, 0.888, -2.832], [0.0, 3.552, -2.832], [-1.538, 2.664, -2.209], [0.0, 0.0, -2.209], [1.538, 2.664, -2.209], [-1.538, 2.664, -0.315], [0.0, 0.0, -0.315], [1.538, 2.664, -0.315], [1.538, 0.888, 0.315], [-1.538, 0.888, 0.315], [0.0, 3.552, 0.315], [1.538, 0.888, 2.203], [-1.538, 0.888, 2.203], [0.0, 3.552, 2.203], [0.0, 1.776, 2.826], [1.538, 4.44, 2.826], [-1.538, 4.44, 2.826], [-0.002, 1.775, 4.721], [1.537, 4.44, 4.721], [-1.537, 4.438, 4.721], [1.537, 0.896, 5.352], [-1.546, 0.883, 5.352], [0.006, 3.546, 5.352], [0.037, 3.524, 7.246], [3.033, 3.529, 7.245], [1.539, 0.933, 7.245], [-0.001, -0.002, 7.788], [-1.54, 2.662, 7.807], [1.537, 2.662, 7.984], [-0.001, -0.001, 9.602], [-1.544, 2.66, 9.634], [1.535, 2.662, 10.466], [-3.097, 2.662, 11.312], [-0.765, 1.318, 11.309], [-0.767, 4.005, 11.308], [0.787, 1.358, 13.568], [0.789, 3.962, 13.56], [3.048, 2.661, 13.577], [-1.537, 2.664, 13.681], [0.011, -0.009, 15.833], [0.016, 2.657, 15.917], [-2.303, 1.321, 15.92], [-2.298, 3.984, 15.951], [1.534, 2.676, 18.191], [-3.066, 2.659, 18.266], [-0.762, 3.981, 18.239], [-0.774, 1.345, 18.182]]}}], "notes_on_the_results": {"notes": ["in 2 of its 3 cells the two crystals have mixed, so the interface isn't abrupt: the barrier there is that of the mixed layer found, and not of the contact's own crystal and face, and the interface energy includes the heat of that reaction, as far as this thin cell and short search let it go", "the search could add or remove atoms at the chemical potentials given, as if from a reservoir, and the interface energy includes what that gained; had the two crystals been their only source, with pure elements left over, the same cells would give 1.31 J/m², or less if those elements reacted in turn"]}, "run_times": ["structure search with the learned potential PET-MAD, 3 runs (75 to 223 atoms): 400 to 922 s each on 16 vCPUs (AMD EPYC, Intel Xeon).", "r²SCAN relaxation in our DFT code, 3 runs (75 to 223 atoms): 100 to 658 s each on 16 vCPUs (AMD EPYC, Intel Xeon).", "r²SCAN single point in our DFT code (203 atoms): 1,139 s on 16 vCPUs (AMD EPYC).", "r²SCAN single point in our DFT code, 2 runs (75 to 223 atoms): 216 to 366 s each on 16 vCPUs (AMD EPYC, Intel Xeon)."]}